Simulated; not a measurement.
{"molecule": "NbF5(NCMe)", "what": "The cross section and rate for the ionisation of (acetonitrile)pentafluoroniobium by electrons, with its polarisability, in the gas", "formula": "C2H3F5NNb", "ligands": {"NCMe": "acetonitrile"}, "about": "Each species is calculated as one molecule in vacuum, in its lowest form found. Molecules are chosen to fill series, and some have never been made.", "series": ["The ions of NbF5L (L neutral), in the gas"], "method": {"structure": "The lowest form found of the neutral, a singlet, from starts that the learned potential OrbMol-v2 proposed. It was relaxed in ωB97X-D3(BJ), in PySCF.", "cross_section": "The binary-encounter-Bethe (BEB) model of Kim and Rudd (Phys. Rev. A 50, 3954), a formula with no fitted constant, on the binding and kinetic energies of Hartree–Fock orbitals from PySCF 2.15.1. Those are in def2-TZVP. The level with the largest share (68%) of the orbital that ωB97X-D3(BJ)'s ion lacks is moved to ωB97M-V's vertical ionisation energy, as is any that lies above that, and the others keep Hartree–Fock's energies, which are often too deep. The rates depend strongly on those levels, so they're rougher than the peak. It's the total over all the ions that a collision gives, but leaves out excitation followed by autoionisation. Orbitals of like energies are listed together. Atoms beyond Ne have that basis uncontracted, and SBKJC core potentials, after Huo and Kim (Chem. Phys. Lett. 319, 576). Ionisation from those cores is left out.", "on_G₀W₀'s_levels": "The same sum, on ωB97X-D3(BJ)'s orbitals in that basis, with their binding energies from PySCF's G₀W₀ (density-fitted, by analytic continuation), and with no level moved. Each estimates a band of the photoelectron spectrum, without spin–orbit coupling, though beyond about 20 eV a real band often breaks up into satellites. Levels that DFT puts deeper than 40 eV only keep DFT's energies, and are marked so. A level's make-up is Löwdin's, in the free atoms' orbitals.", "dipole_and_polarisability": "ωB97M-V without its VV10 term, in PySCF, with all electrons in x2c-TZVPPall and diffuse functions. The polarisability is the electronic part alone, from the dipole in small static fields."}, "checks_against_measurements": ["On 1 measured peak cross section of a transition metal's compound, BEB on Hartree–Fock's levels is off by 0.30 Å² (2.0%), but that is too few to judge. BEB on G₀W₀'s levels is off by 9.7%.", "The rates, and the cross sections away from the peak, aren't checked.", "On 23 measured first photoelectron bands of transition metals' compounds (mostly closed shells), G₀W₀ is off by a mean of 0.25 eV (2.6%) and at most 0.7 eV, which passes the limit of 5% that was set beforehand. Their deeper levels aren't checked.", "On 16 measured polarisabilities (of hydrides, halides, three metallocenes and OsO4), ωB97M-V is off by a mean of 0.31 Å³ (3.6%), which passes the limit of 6% that was set beforehand, as do its trends. It had no case like this one, so this counts as unchecked."], "doubts": ["Some of these results are doubtful; see the notes after them."], "vertical_ionisation_energy_eV": {"ωB97M-V": 13.46, "PBE0-D3(BJ)": 12.83, "r²SCAN-D4": 12.19, "B2GP-PLYP-D3(BJ)": 13.9}, "Hartree–Fock_orbitals_[binding_eV,kinetic_eV,electrons]": [[14.7, 41.2, 4], [16.3, 89.6, 2, "moved to the ionisation energy"], [16.9, 84.6, 12], [17.5, 81.2, 4], [18.2, 76.8, 2], [18.5, 30.2, 4], [19.0, 70.7, 8], [19.8, 61.1, 2], [19.9, 78.1, 2], [21.1, 49.7, 2], [29.8, 38.5, 2], [35.6, 61.2, 2], [41.0, 106.9, 4], [42.4, 104.7, 6], [51.8, 48.5, 6], [80.9, 31.4, 2], [308.7, 435.8, 4], [425.7, 601.9, 2], [715.2, 1013.4, 10]], "BEB_cross_section_Å²": {"15 eV": 0.0736, "20 eV": 1.37, "30 eV": 5.57, "50 eV": 10.1, "70 eV": 12.1, "100 eV": 13.0, "200 eV": 11.9, "500 eV": 7.78, "1000 eV": 4.94}, "its_peak": {"eV": 111, "Å²": 13.1}, "BEB_rate_coefficient_for_Maxwellian_electrons_m³_per_s": {"kT = 2 eV": {"value": 2.6e-17, "with_the_methods'_highest_and_lowest_ionisation_energies": [2.5e-17, 3.4e-17]}, "kT = 3 eV": {"value": 4.8e-16, "with_the_methods'_highest_and_lowest_ionisation_energies": [4.6e-16, 5.4e-16]}, "kT = 5 eV": {"value": 6e-15, "with_the_methods'_highest_and_lowest_ionisation_energies": [5.9e-15, 6.4e-15]}, "kT = 10 eV": {"value": 5.2e-14, "with_the_methods'_highest_and_lowest_ionisation_energies": [5.1e-14, 5.3e-14]}}, "on_G₀W₀'s_levels": {"G₀W₀_levels_[binding_eV,kinetic_eV,electrons,make-up]": [[13.7, 92.2, 2, "100% F 2p"], [14.0, 53.8, 4, "36% N 2p, 29% C 2p"], [14.3, 86.9, 8, "95% F 2p"], [14.6, 82.0, 4, "88% F 2p"], [15.0, 78.0, 4, "85% F 2p"], [15.7, 82.8, 2, "86% F 2p"], [16.4, 70.6, 8, "73% F 2p"], [17.0, 78.9, 2, "78% F 2p"], [17.5, 28.9, 4, "61% C 2p, 24% H 1s"], [17.5, 57.1, 2, "32% F 2p, 21% N 2p"], [19.0, 44.5, 2, "38% C 2p"], [26.5, 39.9, 2, "47% C 2s, 24% C 2p"], [30.6, 62.2, 2, "43% N 2s, 29% C 2s"], [34.9, 109.8, 4, "93% F 2s"], [35.9, 106.3, 6, "86% F 2s"], [45.5, 46.7, 6, "91% Nb 4p", "DFT's"], [70.5, 31.3, 2, "97% Nb 4s", "DFT's"], [282.4, 435.3, 4, "99% C 1s", "DFT's"], [394.1, 601.2, 2, "99% N 1s", "DFT's"], [673.4, 1012.9, 10, "100% F 1s", "DFT's"]], "BEB_cross_section_Å²": {"15 eV": 0.23, "20 eV": 2.82, "30 eV": 7.8, "50 eV": 13.0, "70 eV": 15.0, "100 eV": 15.9, "200 eV": 14.1, "500 eV": 9.12, "1000 eV": 5.75}, "its_peak": {"eV": 104, "Å²": 15.9}, "BEB_rate_coefficient_for_Maxwellian_electrons_m³_per_s": {"kT = 2 eV": 5.9e-17, "kT = 3 eV": 9.3e-16, "kT = 5 eV": 9.9e-15, "kT = 10 eV": 7.4e-14}, "agreement": "Its first level, at 13.67 eV, is 2% above ωB97M-V's vertical ionisation energy. Its peak is 21% above that on Hartree–Fock's levels, and its rate at kT = 3 eV is 95% above theirs."}, "in_ωB97M-V": {"dipole_moment_D": 7.99, "mean_polarisability_Å³": 10.7}, "atoms_in_ωB97X-D3(BJ)_Å": "Nb 0.000 0.000 0.000; F 1.827 0.409 0.014; F -0.010 0.185 1.863; F -1.618 -0.932 0.128; F 0.218 -0.707 -1.719; F -0.656 1.654 -0.453; C 1.818 -4.398 1.278; C 1.271 -3.106 0.888; N 0.843 -2.094 0.584; H 1.611 -5.129 0.496; H 2.895 -4.305 1.417; H 1.354 -4.718 2.211", "notes_on_the_results": {"doubts": ["ωB97M-V probably spreads the hole over the fluorines too widely. For 112 smaller fluorides where r²SCAN is similarly low, its vertical ionisation energy was a median 0.31 eV (2%) below CCSD(T)'s, and mostly 0.1 to 0.5 eV.", "In B2GP-PLYP-D3(BJ), NbF5(NCMe)⁺ at the neutral's structure slid away from the electronic state that it started in."]}, "run_times": ["ωB97X-D3(BJ) relaxations of a neutral species, with its vibrations, and its single points in four functionals and with spin–orbit coupling, and its ions at that structure, its Hartree–Fock orbitals and its dipole in small fields, in PySCF (12 atoms): 2,008 s on 8 vCPUs (AMD EPYC).", "ωB97X-D3(BJ) single points of a neutral and its cation, with the neutral's Hartree–Fock orbitals and G0W0 levels, in PySCF (12 atoms): 467 s on 8 vCPUs (AMD EPYC)."]}